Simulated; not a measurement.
{"formula": "NiPdAu", "space_group": "P4/nmm", "property": "magnetic ground state among collinear orders", "method": {"name": "r²SCAN", "program": "dft", "known_error": "On metals of V to Ni other than oxides and halides in our tests, it told rightly whether a magnet has a net moment or is an antiferromagnet in 82 of 96, made strong magnets' net moments 14% too large on average, and gave moments to 13 of 22 that have no magnetic order. Its competing phases and elements may have used any of our builds. Put on one zero, their energies agreed within 0.13 meV per atom in nine of ten, but about one magnetic run in fifty ended in another state."}, "notes": ["The moments are spins alone, and a site's is that within a sphere whose radius is about 0.4 of its atom's shortest bond.", "The values with spin–orbit coupling rest on a further run, with no atom moved and the spins started along c. All the others leave it out.", "Moments that are too large can reverse the polarisation's sign, as they do in iron.", "In our tests r²SCAN made most magnetic metals' net moments too large, a few by over half. A weak moment can be several times too large, and even a large one may not be real."], "caution": "Some of these results are doubtful; see the notes after them.", "values": {"magnetic_order": "ferromagnetic", "kind_of_order_is_decided_in_this_method": false, "net_moment_μB_per_formula_unit": 1.0, "magnetisation_T": 0.27, "site_moments_μB": {"Ni": 0.9, "Pd": 0.17}, "spin_polarisation_at_fermi_level_percent": -45, "with_spin_orbit": {"sizes_of_spin_moments_μB": {"Ni": 0.86}, "net_spin_moment_μB_per_formula_unit": 0.92}, "without_it_on_the_same_k_points": {"sizes_of_spin_moments_μB": {"Ni": 0.86}, "net_spin_moment_μB_per_formula_unit": 0.91}, "list_of_orders": [{"order": "parallel spins", "energy_meV_per_magnetic_atom": 0}, {"order": "spins opposed in none of the Ni–Ni pairs at 2.39 Å, none at 2.81 Å and all at 9.82 Å", "energy_meV_per_magnetic_atom": 7.1}, {"order": "spins opposed in 1/4 of the Ni–Ni pairs at 2.39 Å, half at 2.81 Å and 1/4 at 9.82 Å", "energy_meV_per_magnetic_atom": 71}, {"order": "spins opposed in 1/4 of the Ni–Ni pairs at 2.39 Å, half at 2.81 Å and 3/4 at 9.82 Å", "energy_meV_per_magnetic_atom": 73}, {"order": "spins opposed in all of the Ni–Ni pairs at 2.39 Å, none at 2.81 Å and none at 9.82 Å (0.3 μB on Ni)", "energy_meV_per_magnetic_atom": 168}]}, "structure": {"origin_choice": 2, "cell": {"a": 2.8, "c": 11.014}, "sites": [["Ni", "2c", 0.25, 0.25, 0.061], ["Pd", "2c", 0.25, 0.25, 0.7877], ["Au", "2c", 0.25, 0.25, 0.4001]], "relaxed_in": "r²SCAN", "starting_structure": "a calculated one from the Alexandria database"}, "ground_state": {"method": "r²SCAN", "program": "dft", "energy_above_hull_meV_per_atom": 61}, "notes_on_the_results": {"notes": ["By their coarse meshes of k-points, the list's energies can be several meV off.", "The polarisation is averaged over about 0.1 eV, and is negative since it favours the minority spin.", "The magnetic order is undecided, since the lowest states are too close to rank with confidence. One of them has opposed spins and no net moment, and the values are for another.", "This is the lowest state found from ten collinear starts. The list's distances and energies, per Ni, are from rougher runs with fewer k-points, on the structure relaxed from parallel spins. With the two compared states relaxed and with the full k-points, the best other state lies 1.9 meV per Ni higher. The list leaves out further states, from +104 up."]}}